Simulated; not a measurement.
{"formula": "BaTiO3", "space_group": "Amm2", "property": "pair of antisites", "of": {"defect": "Ba and Ti on each other's sites", "ends_as": "another defect, in which an exchanged atom lies far from the site that it was given", "charge": 0}, "method": {"name": "r²SCAN supercell, relaxed in a fixed cell", "program": "dft", "known_error": "It wasn't checked against measurement; in seven tests a larger cell changed it by up to 0.34 eV, and may change it by more where the two atoms aren't neighbours or leave their sites."}, "notes": ["Two nearby atoms of unlike elements, from among Ba and Ti, were exchanged in a supercell of 80 atoms that repeats every 11.3 Å, and all atoms were relaxed in the fixed cell.", "Only the neutral defect was calculated, though in a crystal with a gap a charged one may cost less.", "The remaining notes are on the crystal's structure and ground state.", "The gap in r²SCAN is typically 20 to 30% too narrow, by our tests."], "caution": "Some of these results are doubtful; see the notes after them.", "values": {"energy_to_exchange_two_nearby_atoms_eV": 5.69}, "structure": {"cell": {"a": 3.963, "b": 5.716, "c": 5.749}, "sites": [["Ba", "2a", 0, 0, 0], ["Ti", "2b", 0.5, 0, 0.4844], ["O", "2a", 0, 0, 0.5181], ["O", "4e", 0.5, 0.243, 0.2713]], "relaxed_in": "r²SCAN", "starting_structure": "a measured one from the Crystallography Open Database"}, "ground_state": {"method": "r²SCAN", "program": "dft", "energy_above_hull_meV_per_atom": 0, "magnetic_order": "none"}, "notes_on_the_results": {"notes": ["The cheapest pair is Ba–Ti (3.48 Å), whose exchange takes 5.69 eV.", "The exchanged Ti ends 1.1 Å from the site that it was given, so the energy is that of what the swap turns into, and not of a plain pair of antisites. The distances that shorten by 0.4 Å or more, to under 3.6 Å, are 1 O–Ti from 2.80 to 1.65 Å, 1 Ba–Ti from 4.05 to 3.12 Å, 4 O–Ti from 2.81 to 1.99 Å, 1 Ba–Ti from 4.05 to 3.54 Å, 4 Ti–Ti from 3.52 to 3.09 Å, 1 Ba–O from 4.84 to 3.47 Å and 12 more, which may include new bonds. Besides, 1 Ti, 1 Ba and 1 O move by 0.7 to 2.7 Å.", "The crystal's gap in r²SCAN is 2.66 eV, and the swap leaves no level deep in it, and no free electrons or holes. Its filled levels lie up to about 0.2 eV above the valence band.", "A learned potential (PET-OMat) gave DFT its first guess, and found no other low minimum by pushing the atoms around this pair, leaving aside any in which it goes back. Further pairs were relaxed only with that potential, which puts Ba–Ti (3.57 Å) and Ba–Ti (3.42 Å) higher, though it can misrank them."]}, "run_times": {"this_property": ["The learned potential PET-OMat, relaxations of a supercell with an antisite pair (80 atoms, 3 defect positions): 92 s on 16 vCPUs (Intel Xeon).", "r²SCAN relaxation in a fixed cell, 2 runs (80 atoms, 8 k-points, 6 steps): 44 to 50 s each on 16 vCPUs (AMD EPYC).", "r²SCAN single point, 4 runs (80 atoms): from 51 s to 61 s (both of those: 16 k-points) on 16 vCPUs (AMD EPYC), summing to 3.7 min.", "r²SCAN single point, 2 runs (5 atoms): 5 s (128 k-points) and 7 s (256 k-points) on 4 vCPUs (AMD EPYC).", "Together these used 1.8 vCPU-hours.", "Its runs, timed or not, include those on the perfect crystal."]}}